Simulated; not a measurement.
{"formula": "La4ZrP5", "space_group": "I4", "property": "electric field gradients and quadrupole couplings", "method": {"name": "r²SCAN+rVV10", "program": "dft", "known_error": "In our tests on 74 crystals, 83 quadrupole couplings of various elements lay typically 10% from the measured ones, and within 25% four times in five, though small ones can be far off."}, "notes": ["The gradients are for atoms at rest. Vzz is the tensor's principal value of largest size. A coupling is the size of eQVzz/h, for the isotope's tabulated quadrupole moment Q (Stone, IAEA, INDC(NDS)-0833, 2021). A site's number counts its element's sites in the structure's order."], "caution": "Some of these results are doubtful; see the notes after them.", "structure": {"cell": {"a": 9.275, "c": 5.919}, "sites": [["La", "8c", 0.0966, 0.2996, 0], ["Zr", "2a", 0, 0, 0.4827], ["P", "2a", 0, 0, 0.0172], ["P", "8c", 0.0937, 0.28, 0.4992]], "relaxed_in": "r²SCAN+rVV10", "starting_structure": "a calculated one from the Alexandria database"}, "values": {"sites": {"La": {"Vzz_1e21_V_per_m2": 4.38, "asymmetry": 0.23, "Vzz_axis": "at right angles to c (towards a neighbouring P)", "isotope": "139La", "quadrupole_coupling_size_MHz": 21.8, "highest_NQR_line_MHz": 4.65}, "Zr": {"Vzz_1e21_V_per_m2": 8.26, "asymmetry": 0.0, "isotope": "91Zr", "quadrupole_coupling_size_MHz": 35.2, "highest_NQR_line_MHz": 10.6}, "P1": {"Vzz_1e21_V_per_m2": 3.94, "asymmetry": 0.0}, "P2": {"Vzz_1e21_V_per_m2": 1.32, "asymmetry": 0.3}}}, "ground_state": {"method": "r²SCAN+rVV10", "program": "dft", "energy_above_hull_meV_per_atom": 61, "magnetic_order": "none"}, "notes_on_the_results": {"notes": ["At Zr, P1 and P2, a coarser mesh of k-points may change the gradient by up to a quarter, or by 0.04 × 10²¹ V/m² where it is small."]}, "run_times": {"this_property": ["r²SCAN+rVV10 single point with electric field gradients, 2 runs (10 atoms): 20 s (768 k-points) and 33 s (2,048 k-points) on 16 vCPUs (AMD EPYC)."]}}